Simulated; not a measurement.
{"formula": "SrZr4(PO4)6", "space_group": "R-3", "property": "lattice thermal conductivity", "of": {"temperature_K": 300}, "method": {"name": "the phonons' Boltzmann equation with three-phonon, four-phonon and isotope scattering, and wave-like tunnelling between branches, on forces from r²SCAN", "program": "The DFT code, and phono3py 4.13, with our own scripts for the force constants, the four-phonon rates and the isotopes' scattering", "known_error": "In our test of r²SCAN near 300 K on 44 crystals that are bonded in three dimensions, it lay typically 13% above single crystals' measured values and 50% above polycrystals', and one in ten was off by a factor of 2. Our first tests had four-phonon rates from the quartic constants alone. With this record's method, on r²SCAN's or r²SCAN+rVV10's forces from the DFT code, 68 crystals' conductivities near 300 K lay a median of 12% above their measured values, and missed them by a factor of 1.3 on average. Most of those have no molecular ion."}, "notes": ["The crystal is taken as perfectly ordered, and any mixing of its elements on one kind of site, as in a solid solution, would usually lower the conductivity, and greatly if their masses differ widely.", "The conductivity is a mean over directions, for the perfect lattice as it is at 0 K, whether or not that survives to this temperature.", "The force constants were fitted to the forces in 48 randomly displaced supercells, with Born charges found by perturbation theory with r²SCAN.", "The strongest bonds set the cubic forces' share, which says little of a loosely held atom.", "The carriers' medians are weighted by the heat that each mode carries, and that of the free path needn't be the product of the other two. These medians follow whichever modes still carry the heat, so more scattering can raise them.", "Branches are counted from the lowest at each wavevector.", "The phonons' mesh has 225 wavevectors, and a listed mode's share of the heat is that of all its equivalent wavevectors together. The modes nearest Γ also stand for the longer waves that the mesh misses, so their shares, and those of the lowest frequencies, depend on the mesh.", "Tunnelling between branches is in the conductivity, and is left out of the shares of the heat and of the medians.", "The grains' walls are taken to scatter every phonon. The values by axis within one grain have the bulk crystal's tunnelling.", "An element's sites are numbered in the order in which the structure lists them.", "Wavevectors q are in the reciprocal axes of the conventional cell.", "The remaining notes are on the crystal's structure and ground state.", "The gap in r²SCAN is typically 20 to 30% too narrow, by our tests."], "values": {"conductivity_W_per_m_K": 1.2, "conductivity_by_axis_W_per_m_K": {"a": 1.2, "b": 1.2, "c": 1.2}, "isotopically_pure_conductivity_W_per_m_K": 1.2, "conductivity_in_100_nm_grains_W_per_m_K": 1.2, "conductivity_by_axis_within_one_100_nm_grain_W_per_m_K": {"a": 1.2, "b": 1.2, "c": 1.1}, "frequency_below_which_heat_is_carried_in_100_nm_grains_cm-1": {"50%": 84, "90%": 285}, "percent_of_heat_by_the_lowest_three_branches_in_100_nm_grains": 33, "lattice_thermal_diffusivity_mm2_per_s": 0.67, "isochoric_heat_capacity_MJ_per_m3_K": 1.85, "heat_carriers": {"median_free_path_nm": 2.6, "median_speed_km_per_s": 2.1, "median_lifetime_ps": 1.4, "percent_of_heat_capacity_that_carries_half_the_heat": 2.7}, "frequency_below_which_heat_is_carried_cm-1": {"50%": 76, "90%": 269}, "percent_of_heat_by_frequency_cm-1": {"0 to 50": 32, "50 to 100": 28, "100 to 150": 16, "150 to 200": 8, "200 to 250": 5, "250 to 300": 4, "300 to 350": 1, "350 to 400": 4, "over 400": 3}, "percent_of_heat_by_branch": {"1": 8, "2": 18, "3": 11, "4": 7, "5": 7, "6": 2, "7 to 105": 47}, "modes_that_carry_the_most_heat": [{"branch": 2, "at": "q = (1/5, 0, 0)", "equivalent_wavevectors": 6, "frequency_cm-1": 36, "speed_km_per_s": 3.9, "lifetime_ps": 7.4, "percent_of_heat": 7.2}, {"branch": 2, "at": "q = (0, 1/5, 1/3)", "equivalent_wavevectors": 6, "frequency_cm-1": 32, "speed_km_per_s": 3.0, "lifetime_ps": 7.9, "percent_of_heat": 3.6}, {"branch": 3, "at": "q = (0, 0, 1/3)", "equivalent_wavevectors": 2, "frequency_cm-1": 31, "speed_km_per_s": 6.3, "lifetime_ps": 7.5, "percent_of_heat": 2.9}, {"branch": 1, "at": "q = (0, 1/5, 1/3)", "equivalent_wavevectors": 6, "frequency_cm-1": 30, "speed_km_per_s": 2.7, "lifetime_ps": 7.0, "percent_of_heat": 2.5}, {"branch": 5, "at": "q = (1/5, 0, 1/3)", "equivalent_wavevectors": 6, "frequency_cm-1": 55, "speed_km_per_s": 4.2, "lifetime_ps": 2.8, "percent_of_heat": 2.5}, {"branch": 2, "at": "q = (1/5, 0, 1/3)", "equivalent_wavevectors": 6, "frequency_cm-1": 34, "speed_km_per_s": 3.0, "lifetime_ps": 4.9, "percent_of_heat": 2.3}, {"branch": 2, "at": "q = (0, 0, 1/3)", "equivalent_wavevectors": 2, "frequency_cm-1": 20, "speed_km_per_s": 3.8, "lifetime_ps": 14, "percent_of_heat": 2.0}, {"branch": 1, "at": "q = (0, 0, 1/3)", "equivalent_wavevectors": 2, "frequency_cm-1": 20, "speed_km_per_s": 3.8, "lifetime_ps": 14, "percent_of_heat": 2.0}], "heat_capacity_weighted_anharmonic_linewidth_percent_of_frequency": 3.5, "cubic_forces_at_classical_thermal_displacements_percent_of_harmonic": 12, "four_phonon_percent_of_heat_carrying_phonons_scattering": 15, "tunnelling_percent_of_conductivity": 41}, "structure": {"cell": {"a": 8.738, "c": 23.458}, "sites": [["Sr", "3a", 0, 0, 0], ["Zr", "6c", 0, 0, 0.1496], ["Zr", "6c", 0, 0, 0.3559], ["P", "18f", 0.0083, 0.2907, 0.7476], ["O", "18f", 0.0025, 0.1822, 0.0881], ["O", "18f", 0.0035, 0.8086, 0.1972], ["O", "18f", 0.0568, 0.2201, 0.4029], ["O", "18f", 0.0652, 0.2187, 0.6975]], "relaxed_in": "r²SCAN", "starting_structure": "a calculated one from the Materials Project"}, "ground_state": {"method": "r²SCAN", "program": "dft", "energy_above_hull_meV_per_atom": 0, "magnetic_order": "none"}, "notes_on_the_results": {"notes": ["The isotopes' scattering is by Tamura's formula, with each atom's density of modes from our own sum over 9,523 wavevectors, in place of phono3py's widths.", "The four-phonon rates are our own sum of the golden rule. Beside the quartic constants, their amplitude has the cubic ones in second order, which cancel much of the quartic term where stiff bonds swing.", "Resonances, which the three-phonon rates already count, are subtracted from the four-phonon ones, and a rate that then falls below zero is set to zero.", "The conductivity along c may not be converged, since the mesh of phonons has no more wavevectors along c than the coarser one that checks it.", "The conductivity would be 12% higher without four-phonon scattering, and unchanged in the relaxation-time approximation.", "Our own correction for the longest sound waves, which phono3py's mesh samples poorly, gives 5% of the conductivity.", "Tunnelling isn't calculated again for the mean values without four-phonon scattering, with one isotope of each element and in grains, but is held at 0.51 W/(m K).", "By the fitted force constants, the lowest optical mode at Γ is 43 cm⁻¹, moving the atoms mostly perpendicular to c, with 64% of its kinetic energy on Sr and 29% on O (17% on O4); and the lowest mode of the waves that double the cell, at q = (0, 1/2, 1), is 23 cm⁻¹, moving the atoms mostly perpendicular to c, with 60% of its kinetic energy on Sr and 30% on O (13% on O4). Under 40 cm⁻¹ the fit can be off by tens of cm⁻¹, and can hide a weak instability.", "A separate calculation of its harmonic spectrum, by frozen waves, found no imaginary mode at its own wavevectors."]}, "run_times": {"this_property": ["Drawing of randomly displaced supercells: 3 s on 4 vCPUs (AMD EPYC).", "r²SCAN single point, 52 runs: from 10 s (105 atoms, 2 k-points) to 45 s (140 atoms, 2×2×2 k-mesh) on 16 vCPUs (AMD EPYC), summing to 20 min.", "r²SCAN DFPT permittivity and Born charges with their ground state (35 atoms, 25 k-points, further k-points of its own for the field's response): 23 s on 16 vCPUs (AMD EPYC).", "phono3py and our own script, phonon Boltzmann transport with three-phonon scattering and randomly sampled four-phonon processes, after a fit of force constants to given forces (35 atoms, 225 three-phonon q-points): 14 min on 16 vCPUs (AMD EPYC).", "Together these used 9.1 vCPU-hours."]}}